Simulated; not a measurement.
{"material": "amorphous Nb₆₆Ta₁₃Zn₈Te₁₃ oxide", "nominal_atomic_percent": {"Nb": 19.91, "O": 69.83, "Ta": 3.92, "Te": 3.92, "Zn": 2.41}, "how_its_cells_were_made": "The learned potential PET-MAD-S 1.6 cooled 6 melts of about 101 atoms (starting temperature 3300 to 3800 K) at 73 to 84 K/ps, with its pressure corrected to DFT's, to 45% of their starting temperature, and then to 300 K in a few ps. VASP, in r²SCAN+rVV10 without spin, then relaxed each glass's atoms and volume at 0 K. Springs kept the hot anions from pairing. So fast a quench leaves more disorder than a real glass has, and the composition may really crystallise or unmix.", "cell": "Number 4 of 6. One cell's values scatter about the glass's.", "atoms_in_the_cell": {"Nb": 20, "O": 71, "Ta": 4, "Te": 4, "Zn": 3}, "structure": {"method": "A learned potential's quench, last relaxed in r²SCAN+rVV10 by our DFT code.", "cubic_cell_side_angstrom": 11.462, "positions_angstrom": {"Nb": [[5.18, 5.37, 7.07], [9.07, 10.1, 0.12], [8.96, 5.65, 3.87], [6.21, 4.45, 4.28], [2.87, 4.07, 2.13], [9.7, 2.52, 3.34], [8.33, 9.11, 8.32], [4.76, 11.43, 1.47], [4.67, 2.25, 7.26], [5.55, 10.51, 6.24], [7.55, 9.99, 3.39], [8.8, 0.32, 6.27], [2.1, 1.17, 9.59], [0.67, 8.63, 1.29], [10.99, 5.29, 1.19], [5.88, 6.55, 9.7], [0.65, 5.21, 5.11], [1.26, 0.73, 1.8], [1.92, 2.29, 4.69], [5.82, 8.25, 0.74]], "O": [[0.64, 3.11, 5.73], [9.99, 10.45, 6.24], [9.52, 9.77, 9.61], [5.86, 0.97, 6.57], [2.55, 10.87, 9.7], [8.73, 10.52, 2.1], [9.66, 3.85, 7.26], [0.1, 8.35, 6.98], [6.14, 9.08, 5.09], [4.8, 7.99, 10.39], [2.99, 5.94, 2.36], [10.57, 4.37, 3.83], [5.13, 4.88, 10.15], [1.48, 10.76, 6.8], [7.51, 10.56, 7.44], [8.1, 3.82, 3.83], [10.95, 5.71, 10.93], [4.61, 6.77, 8.12], [8.01, 5.95, 5.6], [9.01, 0.58, 11.31], [1.15, 4.24, 1.34], [0.13, 9.44, 4.46], [0.45, 1.42, 8.71], [6.63, 6.7, 0.02], [2.12, 8.69, 2.72], [5.55, 2.46, 8.95], [1.53, 0.33, 4.31], [6.78, 5.43, 8.15], [0.34, 4.01, 9.02], [9.47, 2.96, 10.09], [6.0, 3.66, 6.01], [0.68, 5.56, 6.89], [5.02, 10.06, 0.32], [4.05, 3.87, 0.77], [7.17, 7.91, 9.02], [2.53, 2.21, 2.71], [10.28, 8.78, 0.64], [2.36, 8.47, 8.3], [3.48, 2.22, 5.54], [3.28, 2.47, 10.26], [9.83, 3.6, 1.29], [8.95, 8.16, 6.89], [10.52, 6.61, 4.87], [5.21, 6.0, 5.26], [7.0, 3.08, 11.39], [2.05, 4.2, 4.08], [1.25, 1.24, 0.06], [9.27, 1.24, 7.82], [4.92, 9.82, 7.75], [8.78, 8.68, 4.28], [4.43, 7.8, 1.81], [7.02, 6.03, 3.38], [9.38, 6.12, 2.14], [7.46, 9.38, 11.39], [2.96, 11.27, 1.95], [6.81, 8.6, 2.38], [0.39, 6.81, 1.9], [5.14, 1.44, 0.46], [7.5, 11.22, 4.94], [8.48, 1.73, 2.19], [3.9, 4.11, 7.45], [5.95, 11.13, 2.84], [9.95, 6.32, 8.56], [9.5, 1.59, 4.94], [3.92, 10.84, 5.33], [1.52, 8.54, 11.26], [11.38, 1.81, 2.82], [1.73, 6.66, 4.62], [0.38, 10.59, 1.73], [3.25, 1.32, 7.98], [4.83, 3.9, 3.3]], "Ta": [[10.38, 2.73, 8.48], [8.67, 2.4, 0.29], [5.07, 3.05, 10.73], [10.34, 8.51, 5.43]], "Te": [[0.9, 9.56, 8.22], [2.05, 10.15, 5.07], [3.27, 7.41, 3.46], [0.25, 5.89, 8.88]], "Zn": [[3.82, 9.26, 9.3], [8.65, 5.51, 7.39], [6.81, 7.36, 4.94]]}}, "density": {"method": "The volume that VASP's r²SCAN+rVV10 gave after the learned potential's quench.", "known_error": "It was 4% from the measured density (root mean square) in 45 oxide glasses and dense films.", "g_per_cm3": 4.88}, "thermal_conductivity": {"method": "Calculated by the harmonic theory of Allen and Feldman, in r²SCAN+rVV10 without spin, by our plane-wave PAW DFT code. That relaxed the cell's atoms again at its volume, to 0.003 eV/Å, and found its force constants by perturbation theory, at 500 eV and Γ. They were interpolated to 4×4×4 wavevectors, with the long-ranged forces of the Born charges. A mode's diffusivity sums its couplings to the others by the heat flux, and we gave that sum's delta function a Gaussian's standard deviation of 1 meV, which is four spacings of the lower half of the modes. The modes have Bose–Einstein statistics, and the structure is frozen at every temperature. Anharmonicity, the long free paths of sound waves, any electrons' heat and a film's interfaces are left out.", "known_error": "It usually reads low, and it failed its check on films. For about 55 bulk oxide glasses at room temperature, it gave a median 0.8 of the measured value, and 0.65 to 1.1 for eight in ten. About a quarter of those were measured as diffusivities, which we multiplied by our own heat capacities. For 19 oxide and nitride films the median was 0.8 too, but that range was 0.5 to 1.6, and it predicted the changes between one laboratory's films no better than assuming none. In–Zn and In–Ga–Zn oxides read 0.45 to 0.75, and no oxide of Hf or Zr could be checked. Other temperatures are nearly unchecked, and the cold values can be much lower still, as Si₃N₄'s was at 100 K.", "at_300_k_w_per_m_k": 0.736, "along_x_y_and_z_at_300_k_w_per_m_k": [0.708, 0.721, 0.78], "by_temperature_w_per_m_k": {"100 K": 0.403, "150 K": 0.538, "200 K": 0.627, "250 K": 0.69, "300 K": 0.736, "400 K": 0.796, "500 K": 0.831, "600 K": 0.853}}, "dielectric_response": {"method": "Perturbation theory in r²SCAN+rVV10 by our DFT code, on a shifted 2×2×2 mesh, with the ions' part from the harmonic modes at Γ. One soft mode can dominate that part in a cell.", "known_error": "These weren't themselves checked against measurements. In 356 oxide cells both constants were a median 2% above those of a method in VASP, whose static constant erred by about 25% against measured oxides. That one was 1.6 to 1.8 times too high for five of nine films with much La or Zr, and only 0.4 to 0.6 of the four highest measured constants, those of Nb₂O₅, SrTa₂O₆, LaLuO₃ and a bismuth borate.", "electronic_dielectric_constant": 4.36, "static_dielectric_constant": 22.4, "mean_born_charges_e": {"Nb": 5.99, "O": -2.44, "Ta": 6.92, "Te": 4.61, "Zn": 2.37}}, "run_times": ["r²SCAN+rVV10 relaxation, perturbation theory with a field and Allen–Feldman sums in our DFT code (102 atoms): 783 s on 16 vCPUs (AMD EPYC)."]}